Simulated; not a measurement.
{"formula": "CaCu2GaAl", "space_group": "P4/nmm", "property": "electric field gradients and quadrupole couplings", "method": {"name": "r²SCAN", "program": "dft", "known_error": "In our tests on 74 crystals, 83 quadrupole couplings of various elements lay typically 10% from the measured ones, and within 25% four times in five, though small ones can be far off."}, "caution": "Some of these results are doubtful; see the notes after them.", "values": {"sites": null}, "structure": {"origin_choice": 2, "cell": {"a": 4.187, "c": 10.078}, "sites": [["Ca", "2c", 0.25, 0.25, 0.2518], ["Cu", "2a", 0.75, 0.25, 0], ["Cu", "2c", 0.25, 0.25, 0.6333], ["Ga", "2b", 0.75, 0.25, 0.5], ["Al", "2c", 0.25, 0.25, 0.8771]], "relaxed_in": "r²SCAN", "starting_structure": "a calculated one from the Open Quantum Materials Database"}, "ground_state": {"method": "r²SCAN", "program": "dft", "energy_above_hull_meV_per_atom": 97, "magnetic_order": "none"}, "notes_on_the_results": {"notes": ["The gradients are for atoms at rest. Vzz is the tensor's principal value of largest size, in 10²¹ V/m², and η its asymmetry. C_Q is the size of eQVzz/h, for ⁶³Cu, which has spin 3/2 and Q = −220 mb (Stone, IAEA, INDC(NDS)-0833, 2021). A site's number counts its element's sites in the structure's order. None is given as a value, since a gradient at Cu didn't settle.", "At Cu1, Vzz = +0.98 along c and η = 0, so ⁶³Cu has C_Q = 5.22 MHz and its NQR line at 2.61 MHz. A coarser mesh of k-points changes it by 13%.", "The gradient at Cu2 didn't settle, since its Vzz of about +0.07 changes by 0.08 on a coarser mesh of k-points.", "By Löwdin's projections, Cu1's d orbitals hold 9.72 electrons, and dxy + dx²−y² − (dxz + dyz)/2 − dz² is −0.01, with z along the axis of Vzz. These counts move charge from anions to cations, so they compare only between sites with like neighbours, and to about 0.03 electron. A positive imbalance makes Vzz more positive, but uneven p orbitals, which aren't counted, often outweigh it.", "Vzz at other sites: Ca +0.74, Ga −3.38, Al +0.07. Vzz at Al is unsure, since it changes much with the k-points.", "At another element's site that isn't called unsure, a coarser mesh of k-points may change the gradient by up to a quarter, or by 0.04 × 10²¹ V/m² where it is small."]}, "run_times": {"this_property": ["r²SCAN single point with electric field gradients (10 atoms, 2,250 k-points): 24 s on 16 vCPUs (Intel Xeon).", "r²SCAN single point with electric field gradients (10 atoms, 1,024 k-points): 58 s on 4 vCPUs (Intel Xeon).", "r²SCAN single point (10 atoms, 486 k-points): 45 s on 4 vCPUs (Intel Xeon).", "Together these used 13 vCPU-minutes."]}}